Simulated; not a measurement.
{"formula": "BaY2Si6", "space_group": "P6/mmm", "property": "electric field gradients and quadrupole couplings", "method": {"name": "r²SCAN", "program": "dft", "known_error": "In our tests on 74 crystals, 83 quadrupole couplings of various elements lay typically 10% from the measured ones, and within 25% four times in five, though small ones can be far off."}, "notes": ["The gradients are for atoms at rest. Vzz is the tensor's principal value of largest size. A coupling is the size of eQVzz/h, for the isotope's tabulated quadrupole moment Q (Stone, IAEA, INDC(NDS)-0833, 2021)."], "caution": "Some of these results are doubtful; see the notes after them.", "values": {"sites": {"Ba": {"Vzz_1e21_V_per_m2": 6.15, "asymmetry": 0.0, "Vzz_axis": "along c", "isotope": "137Ba", "quadrupole_coupling_size_MHz": 35.1, "highest_NQR_line_MHz": 17.5}, "Y": {"Vzz_1e21_V_per_m2": -1.65, "asymmetry": 0.0}, "Si": {"Vzz_1e21_V_per_m2": -2.17, "asymmetry": 0.86}}}, "structure": {"cell": {"a": 7.197, "c": 4.222}, "sites": [["Ba", "1a", 0, 0, 0], ["Y", "2c", "1/3", "2/3", 0], ["Si", "6k", 0.3407, 0, 0.5]], "relaxed_in": "r²SCAN", "starting_structure": "a guess, made by putting other elements into a known structure and scaling its cell"}, "ground_state": {"method": "r²SCAN", "program": "dft", "energy_above_hull_meV_per_atom": 159, "magnetic_order": "none"}, "notes_on_the_results": {"notes": ["At Y and Si, a coarser mesh of k-points may change the gradient by up to a quarter, or by 0.04 × 10²¹ V/m² where it is small.", "Where the asymmetry is near 1, Vzz's sign and axis say little."]}, "run_times": {"this_property": ["r²SCAN single point with electric field gradients (9 atoms, 2,736 k-points): 8 s on 16 vCPUs (AMD EPYC).", "r²SCAN single point with electric field gradients (9 atoms, 1,215 k-points): 16 s on 4 vCPUs (AMD EPYC).", "Together these used 3.2 vCPU-minutes."]}}